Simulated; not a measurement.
{"material": "amorphous Y₀.₆B₀.₄O₁.₂₉N₀.₁₄ on 4H-SiC", "family": "amorphous insulators on GaN and silicon carbide", "design": {"channel": "4H-SiC", "host": "Y", "guest": "B", "share": 0.4, "nitrogen": 0.1}, "what": "one cell of amorphous Y₀.₆B₀.₄O₁.₂₉N₀.₁₄", "formula": "Y27B18N7O57", "method": "Quenched from the melt with the learned potential PET-MAD, which also gave the vibrations, and relaxed with its cell in r²SCAN (our DFT code). The gap with vibrations is from one snapshot, so its difference from the gap at rest is noisy. A gap is at Γ. It passes over one filled level for every 20 anions, and up to as many empty ones that are spread over fewer than ten atoms. The optical permittivity is from r²SCAN in VASP.", "check_against_measurements": {"summary": "Barriers for holes were compared with 18 photoemission values from three groups, mostly of simple oxides on GaN. A change of insulator within one group's values was 0.63 eV off, against 1.03 eV for predicting no change, but among the metal oxides alone it was hardly better than predicting no change. Barriers for electrons failed the same check (1.6 eV off, no better than no change), and oxynitrides, the interface's own dipole and the other properties are unchecked.", "properties": {"barrier for holes": {"bar": "missed, with an error in a change of 0.63 eV, where 0.5 was allowed and predicting no change gives 1.03", "least_change_taken_as_resolved": "0.65 eV"}}, "failed": {"barrier for electrons": "an error in a change of 1.63 eV, against a bar of 0.50 and 1.60 for predicting no change"}}, "known_limit": "Against 12 measured cases on GaN and SiC, ten of this method's conduction edges were within about 0.8 eV, as often high as low. MgO's was about 3 eV too low, and that of an oxide of Al and Ti 1.5 eV too high. So a change in the barrier for electrons between insulators was no better than predicting none.", "caveats": ["By our own rule, a cell is partly crystallised if its cations' strongest Bragg peak is over half a perfect crystal's. Glassy ones have 0.15 to 0.4 of it, and some lie between.", "The hybrid's gaps of these glasses can miss those of real films by about 2 eV either way. Silica's is 9.9 eV against a measured 8.9 (Afanas'ev and Stesmans, 2000), and MgO's barriers on GaN are 2.3 eV for holes and 0.1 for electrons, against a measured 1.2 and 2.8 (Supardan and colleagues, 2019)."], "quench_ps": 14.1, "partly_crystallised": false, "density_g_cm3": 4.248, "optical_permittivity_zz": 3.466, "gap_ev": {"r2scan": 4.284, "hse06": 5.23, "dielectric_dependent_pbe0": 6.295, "dielectric_dependent_pbe0_with_vibrations": 6.059}, "cations": {"B": {"anions_around": 2.889, "median_bond_angstrom": 1.38}, "Y": {"anions_around": 6.889, "median_bond_angstrom": 2.324}}, "largest_force_left_ev_angstrom": 0.034, "structure_from_learned_potential": {"lattice_angstrom": [[11.24, 0.0, 0.0], [0.0, 11.24, 0.0], [0.0, 0.0, 11.24]], "sites_fractional": [["B", 0.2255, 0.9125, 0.5351], ["O", 0.2874, 0.1767, 0.233], ["O", 0.8062, 0.1451, 0.448], ["Y", 0.2121, 0.2952, 0.0538], ["Y", 0.1238, 0.2306, 0.3307], ["O", 0.2371, 0.379, 0.3657], ["N", 0.1198, 0.6212, 0.3766], ["Y", 0.7155, 0.1012, 0.0023], ["Y", 0.3509, 0.0037, 0.308], ["O", 0.2689, 0.873, 0.9578], ["O", 0.2828, 0.4773, 0.0795], ["O", 0.1693, 0.1039, 0.0031], ["N", 0.5447, 0.7743, 0.9778], ["Y", 0.4164, 0.2939, 0.3537], ["O", 0.4815, 0.5148, 0.9214], ["Y", 0.5081, 0.79, 0.482], ["Y", 0.2258, 0.4931, 0.5104], ["Y", 0.3536, 0.0541, 0.9339], ["O", 0.1737, 0.891, 0.2611], ["O", 0.8071, 0.9163, 0.6299], ["O", 0.8885, 0.9475, 0.0481], ["O", 0.0502, 0.3299, 0.1824], ["N", 0.1187, 0.9097, 0.5836], ["Y", 0.68, 0.1419, 0.3027], ["B", 0.8434, 0.1467, 0.7683], ["O", 0.5894, 0.535, 0.4921], ["B", 0.9695, 0.4181, 0.1625], ["O", 0.4183, 0.4175, 0.5135], ["O", 0.6201, 0.4763, 0.6946], ["O", 0.5881, 0.9411, 0.6009], ["N", 0.8767, 0.163, 0.8904], ["Y", 0.4336, 0.3727, 0.7934], ["Y", 0.8465, 0.615, 0.0524], ["Y", 0.8689, 0.9049, 0.8212], ["Y", 0.1139, 0.4755, 0.7821], ["B", 0.4659, 0.5211, 0.4792], ["B", 0.7446, 0.7511, 0.4224], ["O", 0.3073, 0.5124, 0.716], ["O", 0.7244, 0.5031, 0.9358], ["Y", 0.4318, 0.069, 0.6053], ["O", 0.6443, 0.3289, 0.3797], ["B", 0.8025, 0.9041, 0.1246], ["O", 0.2009, 0.2952, 0.6719], ["O", 0.9743, 0.7358, 0.7315], ["Y", 0.02, 0.7255, 0.533], ["B", 0.0705, 0.93, 0.3223], ["O", 0.5981, 0.6818, 0.6396], ["O", 0.3953, 0.6157, 0.4441], ["O", 0.417, 0.6135, 0.1666], ["B", 0.7036, 0.9141, 0.5722], ["B", 0.6267, 0.2175, 0.7722], ["O", 0.8646, 0.4281, 0.4869], ["B", 0.0374, 0.5713, 0.3089], ["O", 0.6552, 0.6991, 0.3569], ["N", 0.7294, 0.172, 0.7182], ["B", 0.6069, 0.5641, 0.6142], ["O", 0.5235, 0.2206, 0.7002], ["O", 0.0817, 0.3344, 0.9028], ["O", 0.6212, 0.2688, 0.8852], ["O", 0.7081, 0.8667, 0.4531], ["Y", 0.6046, 0.4038, 0.057], ["Y", 0.5864, 0.7352, 0.1731], ["O", 0.4418, 0.8298, 0.2843], ["Y", 0.6203, 0.6383, 0.8408], ["O", 0.8363, 0.6844, 0.4582], ["Y", 0.1987, 0.8473, 0.7701], ["O", 0.9428, 0.5519, 0.8414], ["Y", 0.2749, 0.7108, 0.2758], ["B", 0.194, 0.2238, 0.5727], ["N", 0.3378, 0.9112, 0.4939], ["O", 0.7273, 0.9876, 0.1772], ["O", 0.2072, 0.674, 0.6348], ["O", 0.3525, 0.2561, 0.9226], ["O", 0.0368, 0.503, 0.5919], ["Y", 0.3579, 0.6765, 0.9725], ["O", 0.5263, 0.9974, 0.0028], ["B", 0.1211, 0.6801, 0.0068], ["B", 0.9119, 0.6643, 0.8081], ["O", 0.9007, 0.3668, 0.6823], ["B", 0.2996, 0.6357, 0.7061], ["N", 0.9509, 0.523, 0.2415], ["B", 0.3797, 0.4947, 0.1467], ["O", 0.0107, 0.7271, 0.0146], ["O", 0.6861, 0.9268, 0.8946], ["O", 0.0843, 0.1967, 0.5228], ["O", 0.4979, 0.1083, 0.3795], ["Y", 0.7357, 0.2915, 0.5547], ["O", 0.4495, 0.4045, 0.1908], ["O", 0.2948, 0.1816, 0.5119], ["Y", 0.0774, 0.1501, 0.8265], ["O", 0.9946, 0.862, 0.386], ["O", 0.811, 0.7139, 0.8601], ["O", 0.8985, 0.4178, 0.0656], ["O", 0.3664, 0.7133, 0.7687], ["Y", 0.9534, 0.0354, 0.5114], ["O", 0.3137, 0.018, 0.7507], ["O", 0.1689, 0.6334, 0.903], ["B", 0.5834, 0.8945, 0.9559], ["O", 0.1965, 0.7005, 0.1015], ["O", 0.7798, 0.7851, 0.1391], ["B", 0.9355, 0.433, 0.5862], ["O", 0.6833, 0.5526, 0.1669], ["O", 0.9334, 0.0955, 0.698], ["O", 0.673, 0.2367, 0.1328], ["Y", 0.0939, 0.9244, 0.0483], ["O", 0.0562, 0.9474, 0.8568], ["Y", 0.8552, 0.3682, 0.8792], ["Y", 0.7453, 0.5111, 0.3475], ["O", 0.0482, 0.0499, 0.318]]}, "structure_after_r2scan": {"lattice_angstrom": [[10.937, 0.014, -0.116], [0.014, 11.104, 0.287], [-0.116, 0.287, 11.613]], "sites_fractional": [["B", 0.2212, 0.9127, 0.5408], ["O", 0.2811, 0.1943, 0.2371], ["O", 0.8115, 0.1432, 0.4377], ["Y", 0.2109, 0.2875, 0.0574], ["Y", 0.1212, 0.251, 0.3378], ["O", 0.2407, 0.3955, 0.367], ["N", 0.1163, 0.6257, 0.3777], ["Y", 0.7305, 0.0968, 0.0102], ["Y", 0.3269, 0.0125, 0.3149], ["O", 0.2757, 0.8705, 0.9501], ["O", 0.2754, 0.4783, 0.088], ["O", 0.1754, 0.0988, 0.9967], ["N", 0.5546, 0.7716, 0.9797], ["Y", 0.4202, 0.2982, 0.354], ["O", 0.4743, 0.5128, 0.9299], ["Y", 0.499, 0.7905, 0.4754], ["Y", 0.2355, 0.496, 0.5146], ["Y", 0.362, 0.0565, 0.9185], ["O", 0.1583, 0.8887, 0.2463], ["O", 0.8158, 0.9121, 0.6068], ["O", 0.8996, 0.9656, 0.0952], ["O", 0.0446, 0.3239, 0.1767], ["N", 0.1133, 0.9074, 0.5895], ["Y", 0.6762, 0.1361, 0.2999], ["B", 0.8367, 0.151, 0.7626], ["O", 0.612, 0.5118, 0.5102], ["B", 0.9684, 0.4207, 0.1573], ["O", 0.4296, 0.3996, 0.5199], ["O", 0.6094, 0.4786, 0.7133], ["O", 0.5909, 0.9397, 0.592], ["N", 0.8756, 0.1626, 0.8802], ["Y", 0.4398, 0.3709, 0.8069], ["Y", 0.8335, 0.6235, 0.0451], ["Y", 0.8654, 0.9073, 0.7945], ["Y", 0.1135, 0.477, 0.781], ["B", 0.4835, 0.5044, 0.4906], ["B", 0.7373, 0.7454, 0.418], ["O", 0.3128, 0.5081, 0.7158], ["O", 0.7167, 0.5094, 0.9363], ["Y", 0.4284, 0.0672, 0.6086], ["O", 0.6447, 0.3275, 0.373], ["B", 0.807, 0.9037, 0.1502], ["O", 0.1989, 0.2856, 0.6801], ["O", 0.978, 0.7368, 0.7238], ["Y", 0.0172, 0.7277, 0.5289], ["B", 0.0761, 0.9345, 0.3255], ["O", 0.6019, 0.6795, 0.6298], ["O", 0.4131, 0.6036, 0.4553], ["O", 0.4137, 0.6176, 0.1673], ["B", 0.7045, 0.9103, 0.5567], ["B", 0.6207, 0.2082, 0.7826], ["O", 0.8771, 0.423, 0.4815], ["B", 0.0375, 0.5692, 0.3098], ["O", 0.6444, 0.6919, 0.3573], ["N", 0.7177, 0.1748, 0.7124], ["B", 0.6136, 0.559, 0.6225], ["O", 0.5006, 0.1903, 0.7437], ["O", 0.0795, 0.3339, 0.9009], ["O", 0.6341, 0.2684, 0.8858], ["O", 0.6991, 0.8617, 0.4446], ["Y", 0.606, 0.4063, 0.0629], ["Y", 0.5851, 0.7488, 0.1762], ["O", 0.4252, 0.8339, 0.2858], ["Y", 0.6053, 0.6441, 0.8338], ["O", 0.8346, 0.6801, 0.4533], ["Y", 0.193, 0.842, 0.7727], ["O", 0.9376, 0.5502, 0.8302], ["Y", 0.2631, 0.7098, 0.2606], ["B", 0.1892, 0.2285, 0.5778], ["N", 0.3332, 0.9147, 0.497], ["O", 0.7099, 0.9727, 0.1887], ["O", 0.2197, 0.6784, 0.6316], ["O", 0.3591, 0.2588, 0.939], ["O", 0.0425, 0.5068, 0.593], ["Y", 0.3573, 0.6749, 0.9758], ["O", 0.5378, 0.9971, 0.992], ["B", 0.111, 0.6822, 0.9931], ["B", 0.9066, 0.6645, 0.7949], ["O", 0.897, 0.3722, 0.6802], ["B", 0.3095, 0.6339, 0.7067], ["N", 0.9545, 0.5174, 0.2402], ["B", 0.3772, 0.4961, 0.1506], ["O", 0.9981, 0.732, 0.9904], ["O", 0.7078, 0.9252, 0.9051], ["O", 0.075, 0.2182, 0.5246], ["O", 0.4918, 0.1084, 0.3765], ["Y", 0.7454, 0.2838, 0.5431], ["O", 0.4542, 0.4064, 0.1928], ["O", 0.2891, 0.1876, 0.5166], ["Y", 0.0761, 0.1528, 0.824], ["O", 0.9871, 0.8756, 0.3827], ["O", 0.8005, 0.7149, 0.834], ["O", 0.8991, 0.431, 0.0595], ["O", 0.3771, 0.7064, 0.7738], ["Y", 0.9644, 0.041, 0.5143], ["O", 0.3052, 0.0139, 0.7453], ["O", 0.1661, 0.6362, 0.8979], ["B", 0.5967, 0.8924, 0.9557], ["O", 0.1822, 0.7048, 0.0897], ["O", 0.7907, 0.7814, 0.1538], ["B", 0.9401, 0.4335, 0.5844], ["O", 0.6817, 0.5565, 0.1666], ["O", 0.9266, 0.1014, 0.6919], ["O", 0.683, 0.2324, 0.1321], ["Y", 0.0946, 0.9193, 0.0426], ["O", 0.0494, 0.9472, 0.8547], ["Y", 0.8455, 0.3725, 0.8755], ["Y", 0.7488, 0.5113, 0.3431], ["O", 0.1031, 0.051, 0.3539]]}, "run_times": ["r²SCAN and HSE06 on the channel's crystal in our DFT code (8 atoms): 8 s on 16 vCPUs (Intel Xeon).", "melt, quench and vibrations of the glass with PET-MAD, 6 runs (109 atoms): 1,598 to 2,166 s each on 4 vCPUs (AMD EPYC).", "r²SCAN relaxation of the glass in our DFT code, 6 runs (109 atoms): 165 to 963 s each on 16 vCPUs (AMD EPYC, Intel Xeon).", "levels of the glass in our DFT code, once with HSE06 and twice with dielectric-dependent PBE0, 6 runs (109 atoms): 217 to 630 s each on 16 vCPUs (AMD EPYC, Intel Xeon).", "melt and quench of the insulator on the channel with PET-MAD, 10 runs (284 atoms): 657 to 2,037 s each on 16 vCPUs (AMD EPYC, Intel Xeon).", "r²SCAN relaxation of the stack in our DFT code, 10 runs (380 atoms): 227 to 508 s each on 16 vCPUs (AMD EPYC, Intel Xeon)."]}